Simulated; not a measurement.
{"formula": "Ti3Pd2Cu", "space_group": "Cmmm", "property": "a calculation that gave no result", "of": {"calculation": "magnetocrystalline anisotropy", "settings": {"functional": "r2SCAN", "self-consistent": false}}, "method": {"name": "magnetocrystalline anisotropy, for the crystal as relaxed in r²SCAN", "program": "dft"}, "notes": ["The remaining notes are on the crystal's structure and ground state.", "r²SCAN can give a metal moments that are too large, or that the real one lacks, and can choose the wrong order."], "structure": {"cell": {"a": 3.923, "b": 11.841, "c": 3.876}, "sites": [["Ti", "2a", 0, 0, 0], ["Ti", "4i", 0, 0.336, 0], ["Pd", "4j", 0, 0.1638, 0.5], ["Cu", "2c", 0.5, 0, 0.5]], "relaxed_in": "r²SCAN", "starting_structure": "a calculated one from the Alexandria database"}, "ground_state": {"method": "r²SCAN", "program": "dft", "energy_above_hull_meV_per_atom": 66, "magnetic_order": "antiferromagnetic"}, "notes_on_the_results": {"notes": ["The anisotropy is not settled, since the spins' response to spin–orbit coupling could not be solved."]}, "run_times": {"this_calculation": ["r²SCAN single point with force-theorem magnetic anisotropy, stopped by an error (12 atoms, 300 k-points, spin-polarised): 74 s on 16 vCPUs (Intel Xeon)."]}}